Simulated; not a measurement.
{"formula": "Mg3MnCl8", "space_group": "R-3m", "property": "magnetic ground state among collinear orders", "method": {"name": "r²SCAN+U+rVV10 (U = 1.7 eV on Mn)", "program": "dft", "known_error": "On oxides and halides with a U in our tests, it told rightly whether a magnet has a net moment or is an antiferromagnet in 158 of 184, missed measured ordered moments by 0.3 μB on average, and gave an order to 10 of 11 that really have none. Its competing phases and elements may have used any of our builds. Put on one zero, their energies agreed within 0.13 meV per atom in nine of ten, but about one magnetic run in fifty ended in another state."}, "notes": ["The moments are spins alone, and a site's is that within a sphere whose radius is about 0.4 of its atom's shortest bond.", "In our tests on five chlorides and bromides, the gap in r²SCAN with a U was up to 1.5 eV too narrow."], "caution": "Some of these results are doubtful; see the notes after them.", "structure": {"cell": {"a": 7.281, "c": 17.5}, "sites": [["Mg", "9d", 0.5, 0, 0.5], ["Mn", "3b", 0, 0, 0.5], ["Cl", "6c", 0, 0, 0.2448], ["Cl", "18h", 0.1645, 0.8355, 0.088]], "relaxed_in": "r²SCAN+U+rVV10 (U = 1.7 eV on Mn)", "starting_structure": "a calculated one from the Alexandria database"}, "values": {"magnetic_order": "antiferromagnetic", "kind_of_order_is_decided_in_this_method": true, "net_moment_μB_per_formula_unit": 0.0, "site_moments_μB": {"Mn": [4.49, -4.49]}, "list_of_orders": [{"order": "the ground state's order (spins opposed in 2/3 of the Mn–Mn pairs at 7.19 Å)", "energy_meV_per_magnetic_atom": -1.1}, {"order": "spins opposed in 1/3 of the Mn–Mn pairs at 7.19 Å", "energy_meV_per_magnetic_atom": -1.0}, {"order": "spins opposed in all of the Mn–Mn pairs at 7.19 Å", "energy_meV_per_magnetic_atom": -0.4}, {"order": "parallel spins", "energy_meV_per_magnetic_atom": 0}]}, "ground_state": {"method": "r²SCAN+U+rVV10", "program": "dft", "energy_above_hull_meV_per_atom": 1}, "notes_on_the_results": {"notes": ["By their coarse meshes of k-points, the list's energies can be several meV off.", "The crystal's relaxation began in space group C2/m with 12 atoms in the primitive cell, and ended within 0.03 Å of the higher symmetry of space group R-3m.", "Spins are opposed in 2/3 of the Mn–Mn pairs at 7.19 Å and in 2/3 at 7.28 Å. The spins form alternating (1 −1 2) layers, 5.1 Å apart. With its spins parallel, the net moment is 5.00 μB per formula unit, which counts the spin outside the spheres too. The spins lie 7.2 Å or more apart and hardly couple, so they would be paramagnetic at all but the lowest temperatures.", "This is the lowest state found from eight collinear starts. The list's distances and energies, per Mn, are from rougher runs with fewer k-points, on the structure relaxed from parallel spins. With the two compared states relaxed and with the full k-points, this state lies 1.1 meV per Mn below parallel spins."]}}